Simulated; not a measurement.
{"material": "amorphous SiO₂/largely crystalline HfO₂ with an oxide layer of 75% Ge and 25% Zr", "family": "dipole layers between amorphous silica and largely crystalline hafnia", "design": {"dopant": "Zr", "codopant": "Ge", "share": 75}, "added_cations_1e14_per_cm2": {"Ge": 5.44, "Zr": 1.81}, "method": "Learned potentials made this structure. NEP89 quenched the two films, and PET-MAD relaxed them, and then, with every mass set to 25 u, melted the middle of the stack at 5000 K, held it at 3200 K for 4.5 ps, cooled it to 1400 K in 9 ps and then to 100 K, and relaxed it. r²SCAN at 500 eV (PAW, Γ point, dipole correction) then relaxed it for up to 12 steps, towards 0.12 eV/Å. Atoms tagged 0 stayed where the potentials put them, and those tagged 2 moved as one body. The undoped stacks' and crystalline oxides' values were calculated beforehand in the DFT code, with the same PAW files. A threshold shift is the vacuum step of a blank, which is the same stack with a layer of HfO₂, less this stack's.", "check_against_measurements": "This method missed its check: for six elements, differences between mean shifts were 0.32 V off, where 0.25 was allowed and predicting no change gives 0.44. That supports a large change's direction, and not its size. The other quantities are unchecked. No measured shift was compared for Ge. No measured shift was compared for Zr.", "limits": "There is no silicon channel, gate metal or fixed charge, and the layer was put at the interface by hand. The potentials have no explicit long-range electrostatics. PET-MAD's energies favour large dipoles more than r²SCAN's do, so it probably exaggerates differences between layers. The slab's free faces can set its gap. The melt's height is fixed by an assumed volume for each oxide, which the added thickness mostly repeats.", "note": "This is one small glass. Its step scatters from glass to glass by 0.6 to 1.2 V, depending on the layer, so only the mean of many is a prediction. A state's shares are as the DFT code divides it among the atoms, and another division would give other shares.", "zero_of_the_shifts": "The blank only adds HfO₂ to HfO₂, which should shift nothing, yet its vacuum step lies 0.26 ± 0.05 V from that of the stack with no layer, for an unknown cause. So the zero of these shifts is unsure by about that much, and those from the blank were mostly more negative than the measured ones. This layer's mean shift is negative from the blank and positive from the stack with no layer, so the calculation doesn't show which way it moves a threshold.", "threshold_shift_of_all_cells_V": {"mean": -0.076, "standard_error": 0.07, "cells": 124, "mean_from_the_stack_with_no_layer": 0.179}, "r2SCAN": {"vacuum_step_hafnia_less_silica_eV": -1.216, "slab_gap_eV": 3.803, "highest_filled_state_shares": {"Si": 0.0, "O": 0.94, "Hf": 0.06, "Zr": 0.0, "Ge": 0.0}, "lowest_empty_state_shares": {"Si": 0.05, "O": 0.59, "Hf": 0.08, "Zr": 0.01, "Ge": 0.26}, "threshold_shift_V": -0.157, "largest_force_left_eV_per_angstrom": 0.069, "dopants": {"Ge": {"effective_coordination_number": 4.1, "oxygen_bond_angstrom": 1.767, "share_of_its_oxygens_on_Si": 0.38, "share_of_its_oxygens_on_Hf": 0.43}, "Zr": {"effective_coordination_number": 6.54, "oxygen_bond_angstrom": 2.121, "share_of_its_oxygens_on_Si": 0.0, "share_of_its_oxygens_on_Hf": 1.0}}, "Si_O_Si_bridges": 43, "oxygens_on_one_Si": 10, "O_O_bonds": 0}, "structure_from_the_learned_potentials": {"cell_angstrom": [10.5, 10.5, 29.0], "elements": "Si Si Si O Si O Si O O O O Si Si Si Si O O Si O Si Si O O Si O Si O O Si O O Si O Si O Si Si O Si Si Si O O O O O O O O Si O O O O Si O O O O O O O O O O O O O O O O O O Hf Hf O O O O O O O O O Hf O O O O O O O O Hf O O O Hf O Hf O O Hf O Hf Hf Hf O O O Hf O O Hf Hf O O Hf O O Hf Hf O O O Hf Hf O O Hf Hf O Hf O O O O Hf Hf O O Hf O O Zr O O Ge O Ge O O O Ge O Zr O Ge O Ge O O O O O O O Ge", "tags": "101111000111011101011101101001101000010001110000010101001001000001010111211112112111222122212111221211221122222222112222112121111211212112121221111111111111111111111111", "positions_angstrom": [[2.947, 6.502, 13.18], [4.583, 10.281, 6.134], [4.366, 6.026, 10.605], [0.461, 0.654, 11.388], [9.242, 9.418, 14.226], [8.754, 3.816, 9.94], [7.96, 3.932, 8.52], [3.571, 0.845, 5.376], [2.392, 4.998, 7.638], [2.101, 2.558, 12.101], [5.633, 6.605, 9.735], [8.379, 6.251, 11.68], [2.43, 1.911, 5.893], [2.028, 1.099, 11.365], [5.055, 2.936, 10.479], [2.742, 1.028, 9.878], [4.439, 0.126, 7.737], [2.024, 3.427, 13.498], [9.932, 1.533, 7.392], [8.051, 3.404, 11.313], [9.353, 0.791, 11.289], [4.224, 6.582, 12.142], [4.771, 2.489, 8.915], [0.293, 7.809, 12.174], [4.431, 4.4, 10.712], [3.667, 1.329, 8.539], [3.056, 6.464, 9.778], [2.744, 3.464, 5.465], [8.448, 7.494, 6.691], [9.741, 6.602, 12.486], [1.806, 7.399, 12.456], [3.612, 7.319, 6.421], [2.404, 4.983, 13.213], [7.721, 10.218, 5.953], [0.664, 5.128, 5.772], [2.115, 6.365, 8.47], [6.062, 6.389, 8.16], [8.815, 2.161, 11.999], [2.249, 4.91, 6.013], [8.604, 1.15, 8.246], [9.87, 1.815, 5.789], [4.634, 1.847, 11.604], [0.001, 8.226, 10.602], [8.688, 6.427, 10.086], [9.361, 3.34, 5.451], [0.924, 1.578, 5.324], [7.606, 2.42, 8.061], [9.434, 7.773, 7.969], [8.337, 8.736, 5.65], [9.927, 7.222, 9.406], [4.711, 6.505, 7.299], [6.62, 2.972, 10.757], [7.852, 10.403, 7.565], [8.507, 10.011, 11.844], [9.651, 4.77, 6.195], [9.295, 4.494, 7.767], [0.637, 6.247, 9.055], [6.132, 10.405, 5.607], [3.072, 6.178, 5.365], [7.94, 4.771, 12.178], [4.128, 8.732, 5.835], [7.008, 7.414, 7.385], [8.808, 6.131, 5.86], [6.715, 4.896, 8.149], [2.352, 7.602, 7.431], [7.735, 8.766, 13.982], [8.712, 0.802, 5.209], [10.453, 8.932, 13.301], [2.51, 1.845, 7.52], [8.979, 0.817, 9.738], [7.175, 7.305, 11.912], [0.472, 3.264, 13.968], [8.689, 1.694, 23.717], [8.309, 6.795, 19.715], [5.284, 0.006, 15.896], [5.562, 3.998, 15.417], [10.431, 1.84, 16.425], [8.659, 3.444, 21.763], [1.987, 5.467, 19.439], [7.018, 3.526, 17.781], [1.004, 8.68, 23.791], [4.115, 7.262, 17.747], [4.591, 1.75, 19.978], [6.944, 6.931, 18.118], [4.813, 5.182, 22.247], [8.692, 8.686, 23.727], [8.656, 10.433, 21.771], [7.308, 5.126, 19.999], [5.933, 3.435, 21.951], [3.443, 1.686, 23.729], [8.662, 6.944, 21.762], [8.382, 3.099, 15.377], [0.689, 6.938, 21.962], [0.376, 5.13, 18.174], [9.865, 0.002, 18.098], [4.35, 3.548, 18.004], [3.444, 8.677, 23.717], [7.403, 6.935, 23.344], [9.792, 1.598, 20.145], [10.069, 5.19, 22.248], [5.073, 0.222, 14.002], [2.992, 4.945, 16.301], [7.397, 3.44, 23.343], [3.41, 6.916, 21.769], [5.634, 1.976, 18.214], [8.462, 10.302, 19.669], [10.069, 8.685, 22.26], [3.403, 10.439, 21.772], [3.404, 3.426, 21.764], [3.442, 5.173, 23.723], [10.069, 1.688, 22.256], [1.002, 1.688, 23.786], [0.999, 5.188, 23.781], [7.4, 10.437, 23.351], [3.344, 6.871, 19.688], [1.526, 7.19, 17.186], [0.681, 3.438, 21.965], [2.154, 10.433, 23.361], [6.253, 8.683, 23.775], [0.682, 10.435, 21.977], [8.25, 3.45, 19.667], [3.134, 3.591, 19.607], [6.248, 5.186, 23.773], [7.69, 5.788, 15.761], [8.689, 5.194, 23.714], [7.899, 7.577, 16.492], [3.213, 10.449, 19.591], [1.82, 10.428, 18.086], [7.295, 1.552, 19.418], [2.152, 6.929, 23.354], [0.607, 8.722, 18.347], [9.886, 8.725, 20.04], [4.812, 1.687, 22.253], [7.234, 8.649, 20.072], [6.25, 1.692, 23.776], [9.384, 8.983, 15.832], [2.056, 8.54, 19.699], [4.82, 8.681, 22.251], [8.772, 0.574, 16.397], [5.928, 10.436, 21.967], [6.811, 1.093, 16.456], [2.153, 3.434, 23.352], [5.935, 6.932, 21.952], [4.416, 5.202, 20.168], [5.883, 8.607, 18.484], [4.544, 8.677, 20.091], [9.673, 3.453, 18.316], [3.984, 3.464, 16.051], [2.857, 10.462, 12.23], [7.156, 4.159, 16.121], [9.092, 0.496, 14.436], [3.276, 7.138, 14.683], [5.682, 9.623, 11.646], [7.155, 8.984, 12.306], [3.047, 2.878, 14.623], [0.604, 1.741, 18.542], [0.026, 4.874, 16.212], [10.145, 3.359, 15.497], [1.654, 3.439, 18.155], [4.565, 0.289, 12.366], [6.052, 8.649, 16.245], [9.528, 7.074, 17.967], [2.122, 1.685, 19.922], [7.677, 9.613, 17.841], [9.854, 5.324, 20.037], [4.304, 1.709, 16.488], [4.799, 10.388, 18.088], [3.047, 6.67, 16.4]]}, "structure_after_r2SCAN": {"cell_angstrom": [10.5, 10.5, 29.0], "elements": "Si Si Si O Si O Si O O O O Si Si Si Si O O Si O Si Si O O Si O Si O O Si O O Si O Si O Si Si O Si Si Si O O O O O O O O Si O O O O Si O O O O O O O O O O O O O O O O O O Hf Hf O O O O O O O O O Hf O O O O O O O O Hf O O O Hf O Hf O O Hf O Hf Hf Hf O O O Hf O O Hf Hf O O Hf O O Hf Hf O O O Hf Hf O O Hf Hf O Hf O O O O Hf Hf O O Hf O O Zr O O Ge O Ge O O O Ge O Zr O Ge O Ge O O O O O O O Ge", "tags": "101111000111011101011101101001101000010001110000010101001001000001010111211112112111222122212111221211221122222222112222112121111211212112121221111111111111111111111111", "positions_angstrom": [[2.96, 6.597, 13.07], [4.583, 10.281, 6.134], [4.393, 6.06, 10.576], [0.463, 0.683, 11.356], [9.327, 9.533, 14.153], [8.758, 3.833, 9.935], [7.96, 3.932, 8.52], [3.571, 0.845, 5.376], [2.392, 4.998, 7.638], [2.1, 2.619, 11.999], [5.662, 6.642, 9.723], [8.398, 6.289, 11.701], [2.43, 1.911, 5.893], [2.028, 1.132, 11.334], [5.074, 2.971, 10.458], [2.748, 0.994, 9.858], [4.439, 0.126, 7.737], [2.019, 3.534, 13.364], [9.932, 1.533, 7.392], [8.065, 3.434, 11.315], [9.354, 0.813, 11.284], [4.27, 6.66, 12.087], [4.771, 2.489, 8.915], [0.311, 7.885, 12.119], [4.468, 4.44, 10.686], [3.667, 1.329, 8.539], [3.076, 6.473, 9.754], [2.744, 3.464, 5.465], [8.448, 7.494, 6.691], [9.76, 6.69, 12.485], [1.833, 7.478, 12.314], [3.612, 7.319, 6.421], [2.412, 5.083, 13.069], [7.721, 10.218, 5.953], [0.664, 5.128, 5.772], [2.115, 6.365, 8.47], [6.062, 6.389, 8.16], [8.824, 2.183, 11.982], [2.249, 4.91, 6.013], [8.604, 1.15, 8.246], [9.87, 1.815, 5.789], [4.62, 1.882, 11.559], [-0.026, 8.288, 10.557], [8.692, 6.449, 10.104], [9.361, 3.34, 5.451], [0.924, 1.578, 5.324], [7.606, 2.42, 8.061], [9.434, 7.773, 7.969], [8.337, 8.736, 5.65], [9.924, 7.235, 9.404], [4.711, 6.505, 7.299], [6.633, 2.999, 10.762], [7.852, 10.403, 7.565], [8.532, 10.023, 11.872], [9.651, 4.77, 6.195], [9.295, 4.494, 7.767], [0.644, 6.261, 9.077], [6.132, 10.405, 5.607], [3.072, 6.178, 5.365], [7.979, 4.8, 12.184], [4.128, 8.732, 5.835], [7.008, 7.414, 7.385], [8.808, 6.131, 5.86], [6.715, 4.896, 8.149], [2.352, 7.602, 7.431], [7.836, 8.791, 13.992], [8.712, 0.802, 5.209], [10.541, 9.02, 13.251], [2.51, 1.845, 7.52], [8.95, 0.805, 9.741], [7.179, 7.324, 11.953], [0.452, 3.414, 13.787], [8.744, 1.91, 23.527], [8.358, 7.002, 19.526], [5.28, 0.186, 15.805], [5.571, 4.143, 15.219], [10.451, 2.036, 16.238], [8.714, 3.661, 21.572], [2.024, 5.663, 19.265], [7.054, 3.729, 17.597], [1.06, 8.896, 23.6], [4.143, 7.45, 17.574], [4.654, 1.969, 19.809], [6.991, 7.137, 17.937], [4.869, 5.399, 22.056], [8.748, 8.903, 23.536], [8.711, 10.65, 21.58], [7.363, 5.335, 19.807], [5.988, 3.652, 21.76], [3.498, 1.903, 23.538], [8.717, 7.161, 21.571], [8.391, 3.28, 15.205], [0.744, 7.155, 21.771], [0.418, 5.343, 17.98], [9.898, 0.234, 17.931], [4.396, 3.762, 17.825], [3.5, 8.894, 23.527], [7.458, 7.152, 23.153], [9.853, 1.824, 19.96], [10.124, 5.407, 22.058], [5.136, 0.323, 13.906], [3.021, 5.122, 16.117], [7.453, 3.656, 23.153], [3.465, 7.132, 21.578], [5.682, 2.191, 18.054], [8.498, 10.519, 19.492], [10.124, 8.902, 22.069], [3.459, 10.656, 21.582], [3.46, 3.643, 21.573], [3.498, 5.39, 23.533], [10.125, 1.904, 22.065], [1.058, 1.905, 23.595], [1.055, 5.405, 23.59], [7.456, 10.654, 23.161], [3.364, 7.075, 19.512], [1.558, 7.353, 17.031], [0.736, 3.654, 21.774], [2.209, 10.65, 23.17], [6.309, 8.9, 23.584], [0.738, 10.652, 21.787], [8.317, 3.669, 19.479], [3.183, 3.808, 19.422], [6.303, 5.403, 23.582], [7.689, 5.977, 15.588], [8.745, 5.411, 23.523], [7.922, 7.781, 16.295], [3.242, 10.638, 19.399], [1.859, 10.629, 17.88], [7.358, 1.761, 19.231], [2.208, 7.146, 23.163], [0.62, 8.933, 18.141], [9.932, 8.943, 19.843], [4.868, 1.904, 22.062], [7.275, 8.864, 19.902], [6.306, 1.909, 23.586], [9.512, 9.16, 15.76], [2.082, 8.752, 19.486], [4.876, 8.898, 22.06], [8.786, 0.777, 16.248], [5.984, 10.653, 21.776], [6.82, 1.278, 16.304], [2.208, 3.65, 23.161], [5.99, 7.149, 21.762], [4.456, 5.421, 19.978], [5.933, 8.791, 18.325], [4.575, 8.866, 19.913], [9.717, 3.668, 18.11], [3.995, 3.632, 15.895], [2.857, 10.512, 12.224], [7.156, 4.347, 15.933], [9.094, 0.606, 14.298], [3.278, 7.294, 14.538], [5.707, 9.637, 11.621], [7.166, 9.005, 12.33], [3.021, 3.005, 14.511], [0.659, 1.953, 18.345], [0.066, 5.068, 16.012], [10.15, 3.556, 15.322], [1.702, 3.651, 17.969], [4.573, 0.321, 12.297], [6.068, 8.838, 16.114], [9.565, 7.263, 17.786], [2.181, 1.883, 19.717], [7.725, 9.806, 17.662], [9.903, 5.521, 19.848], [4.304, 1.888, 16.363], [4.832, 10.58, 17.948], [3.08, 6.837, 16.251]]}, "run_times": ["melt and quench of 2 cells with the learned potential PET-MAD, 64 runs (168 atoms): 2,061 to 5,232 s each on 4 vCPUs (AMD EPYC, Intel Xeon).", "r²SCAN relaxation, 128 runs (168 atoms): 105 to 713 s each on 16 vCPUs (AMD EPYC, Intel Xeon).", "HSE06 single point, 3 runs (168 atoms): 410 to 518 s each on 16 vCPUs (AMD EPYC)."]}